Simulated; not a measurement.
{"title": "Si₂H₆(g) → Si₂H₅* + H*, at the two atoms of one dimer (bare Si and bare Ge) on otherwise H-covered Si(001)-2×1", "sort": "dissociative adsorption", "process": "epitaxy on Si from the vapour, or its doping, pretreatment or contamination", "equation": "Si₂H₆(g) → Si₂H₅* + H*", "surface": "H-covered Si(001)-2×1: rows of dimers, eight to a cell. Each dangling bond bears H, except at the reacting site. The site is the two atoms of one dimer (Si and Ge), which are bare. What it costs to uncover a site isn't counted. In the equation, * marks a group on the surface.", "molecules": ["disilane"], "series": [{"series": "dissociative adsorption, as the site's atoms change (reaction: Si₂H₆(g) → Si₂H₅* + H*; crystal: Si; face: (001)-2×1; cover of the other sites: H; site: the two atoms of one dimer)", "what_changes": "the site's atoms", "here": "at the two atoms of one dimer (bare Si and bare Ge)"}, {"series": "dissociative adsorption, as the reaction changes (crystal: Si; face: (001)-2×1; cover of the other sites: H; at the two atoms of one dimer (bare Si and bare Ge))", "what_changes": "the reaction", "here": "Si₂H₆(g) → Si₂H₅* + H*"}, {"series": "dissociative adsorption, as the cover of the other sites changes (reaction: Si₂H₆(g) → Si₂H₅* + H*; crystal: Si; face: (001)-2×1; at the two atoms of one dimer (bare Si and bare Ge))", "what_changes": "the cover of the other sites", "here": "H"}, {"series": "dissociative adsorption, as the face changes (reaction: Si₂H₆(g) → Si₂H₅* + H*; crystal: Si; cover of the other sites: H; site's atoms: Si and Ge)", "what_changes": "the face", "here": "(001)-2×1, at the two atoms of one dimer (bare Si and bare Ge)"}], "method": {"slab": "The slab has 7 atomic layers, and was built at the bulk's r²SCAN+rVV10 lattice constants. Its lowest two layers are held, as is the underside's ending of H. The top's reconstruction and cover were chosen, and weren't tested against others. For this record DFT relaxed all but the 64 held atoms of the slab's 158 (GeSi₁₁₁H₄₆), in a periodic cell of 15.37 by 15.37 Å at 90° (2.36 nm²) that is 27.5 Å high.", "dft": "Plane-wave PAW DFT in our DFT code, with a cutoff of 510 eV (around which the plane waves fade out), the single k-point (0.25, 0.25), Gaussian smearing of 0.02 eV and a dipole correction. Each gas is one molecule in a box, at the same cutoff. Structures were converged on r²SCAN+rVV10's own forces, to 0.03 eV/Å unless a doubt says otherwise, by our optimiser, in which a learned potential only chooses the next point. Each energy is then a single point with a search for lower electronic states, magnetic ones included. The values in HSE06-D3(BJ), rev-vdW-DF2, RPBE and ωB97M-V are such single points on r²SCAN+rVV10's structures, and not those methods' own minima or saddles. RPBE has no dispersion term, so can put a state that dispersion binds, as it does a large adsorbed molecule, far too high.", "search": "Paths were searched with the potential PET-MAD (PET-MAD-S 1.6, learned from r²SCAN without spin), with D3(BJ) added. From 2 choices of reacting atoms it relaxed 106 poses with the bonds half made, tried to climb from 18 of them to saddles, and drove the bonds from 10 other starts, and found 5 paths, repeats included. The choices were of these sorts: Si₂H₅ goes to the Si atom and H to the Ge atom; Si₂H₅ goes to the Ge atom and H to the Si atom. 2 of the lowest paths were then tried in DFT. The record gives one that runs downhill from the gas if there is one, and otherwise the lowest, preferring those without side reactions. Each saddle has a negative curvature in DFT, and was followed down on both sides. A lower path, or another reaction altogether, may exist. Any barrier between the gas and the path's start wasn't searched for in DFT.", "clusters": "A value “on a cluster” is the slab's in ωB97M-V, plus the named method's less ωB97M-V's on H18GeSi10, which is cut from each structure around the reacting atoms, with H on its 12 cut bonds. A gas is its own cluster. Those runs are our DFT code's, all-electron and scalar-relativistic, with the functionals in x2c-TZVPPall with added diffuse functions, and with no counterpoise correction. CCSD(T) is on restricted Hartree–Fock orbitals, with a frozen core and frozen natural orbitals, in x2c-TZVPPall, and MP2 adds the step to x2c-QZVPPall with diffuse functions, without extrapolating. Whatever the cluster leaves out, such as most of a molecule's binding by dispersion, stays the hybrid's. As a test of the cut, the change from r²SCAN+rVV10 to ωB97M-V in the barrier differs by 0.02 eV between cluster and slab, or 11% of that value.", "zero_point_terms": "They are harmonic, from the vibrations of 14 atoms at and around the reacting bonds, with all the others held. Each is for r²SCAN+rVV10's own states, and needn't suit a method whose value is between others.", "warnings": "The optimiser's points go through the program's interface for dynamics, which can warn of a trajectory's energy whenever the search jumps to an unrelated structure. A real change of electronic state at a given structure shows against its single point, and is then listed as a doubt."}, "known_errors": ["This sort of step missed our check against measurements. Against 3 measured activation energies of hydrides' and HCl's sticking on Si(001) and Ge(001), with zero-point terms added and the lowest of our mechanisms for each, r²SCAN+rVV10 was off by 0.33 eV on average (98% of their mean size), and too low in each. On the same structures the error was 0.26 eV (77%) in HSE06-D3(BJ), 0.21 eV (62%) in rev-vdW-DF2, 0.19 eV (57%) in RPBE. An apparent activation energy of sticking is only a rough measure of the saddle's energy from the gas.", "In 94 random steps of this kind, a second search with two to four times the tries found a path more than 0.1 eV lower, or one with no barrier, in 6, where barriers averaged 1.0 eV. Six slower ones hadn't ended, and neither search can find a mechanism that wasn't among its routes.", "On our structures, mostly of non-metals, VASP's single points repeated 133 of r²SCAN+rVV10's barriers to 0.008 eV on average (1% of their mean size), and 159 reaction energies to 0.012 eV (1%). A finer k-mesh moved such values by under 0.01 eV on average (under 1%), and by 0.17 eV at most.", "Energies are electronic ones, extrapolated to no smearing, with no zero-point, thermal or entropy terms and no spin–orbit coupling. They hold for this slab and coverage, and the slab's size wasn't varied for this case."], "reacting_bonds": {"site_and_mechanism": "Si₂H₅ goes to the Ge atom and H to the Si atom", "bonds_to_form": ["Si160–Ge12", "H161–Si11"], "bonds_to_break": ["Si160–H161"]}, "outcome": "One saddle was found on the path.", "values": [{"quantity": "barrier", "definition": "The energy of the saddle less that of the path's start.", "eV": {"r²SCAN+rVV10": 0.22, "CCSD(T) on a cluster": 0.34, "HSE06-D3(BJ)": 0.27, "rev-vdW-DF2": 0.29, "RPBE": 0.26, "ωB97M-V": 0.39}, "agreement": "The slab's 4 methods with dispersion span 0.17 eV, or 77% of r²SCAN+rVV10's value.", "zero_point_term_to_add_eV": {"r²SCAN+rVV10": -0.02}}, {"quantity": "saddle's energy from the gas", "definition": "The energy of the saddle less that of the reactants apart. It's negative where the saddle lies below the gas's level.", "eV": {"r²SCAN+rVV10": -0.28, "CCSD(T) on a cluster": -0.2, "HSE06-D3(BJ)": -0.4, "rev-vdW-DF2": -0.16, "RPBE": 0.39, "ωB97M-V": -0.24}, "agreement": "The slab's 4 methods with dispersion agree on the sign, and span 0.24 eV, or 86% of r²SCAN+rVV10's value. RPBE, without dispersion, has the opposite sign to r²SCAN+rVV10.", "zero_point_term_to_add_eV": {"r²SCAN+rVV10": 0.01}}, {"quantity": "reverse barrier", "definition": "The energy of the saddle less that of the path's end.", "eV": {"r²SCAN+rVV10": 2.0, "CCSD(T) on a cluster": 2.23, "HSE06-D3(BJ)": 2.05, "rev-vdW-DF2": 1.85, "RPBE": 1.73, "ωB97M-V": 2.21}, "agreement": "The slab's 4 methods with dispersion span 0.36 eV, or 18% of r²SCAN+rVV10's value.", "zero_point_term_to_add_eV": {"r²SCAN+rVV10": -0.04}}, {"quantity": "largest rise", "definition": "Each method's own largest rise from one state to a later one, between the reactants and the products, among the states that it calculated. In r²SCAN+rVV10 it's from the path's start to the saddle.", "eV": {"r²SCAN+rVV10": 0.22, "CCSD(T) on a cluster": 0.34, "HSE06-D3(BJ)": 0.27, "rev-vdW-DF2": 0.29, "RPBE": 0.39, "ωB97M-V": 0.39}, "agreement": "The slab's 4 methods with dispersion span 0.17 eV, or 77% of r²SCAN+rVV10's value.", "zero_point_term_to_add_eV": {"r²SCAN+rVV10": -0.02}}, {"quantity": "adsorption energy", "definition": "The energy of the path's start less that of the reactants apart. It's negative where the gas binds, before it reacts. Only places near the reacting sites were searched.", "eV": {"r²SCAN+rVV10": -0.51, "CCSD(T) on a cluster": -0.54, "HSE06-D3(BJ)": -0.67, "rev-vdW-DF2": -0.46, "RPBE": 0.13, "ωB97M-V": -0.62}, "agreement": "The slab's 4 methods with dispersion agree on the sign, and span 0.21 eV, or 41% of r²SCAN+rVV10's value. RPBE, without dispersion, has the opposite sign to r²SCAN+rVV10.", "zero_point_term_to_add_eV": {"r²SCAN+rVV10": 0.04}}, {"quantity": "reaction energy", "definition": "The energy of the path's end less that of the reactants apart. It's negative where the step releases energy. The product is the minimum in which this path ends, and may not be the lowest.", "eV": {"r²SCAN+rVV10": -2.28, "CCSD(T) on a cluster": -2.43, "HSE06-D3(BJ)": -2.45, "rev-vdW-DF2": -2.01, "RPBE": -1.34, "ωB97M-V": -2.44}, "agreement": "The slab's 4 methods with dispersion agree on the sign, and span 0.44 eV, or 19% of r²SCAN+rVV10's value. RPBE, without dispersion, has the same sign as r²SCAN+rVV10.", "zero_point_term_to_add_eV": {"r²SCAN+rVV10": 0.05}}], "rate_constants": {"about": "log₁₀ of rates in s⁻¹ over one saddle at one site, by harmonic transition-state theory. Each takes its method's energies, and r²SCAN+rVV10's quantum vibrations of the atoms that the zero-point terms cover, with those under 50 cm⁻¹ raised to that. The spread is that of the methods with dispersion. It isn't the whole error, since tunnelling, other paths, anharmonic motion and the other atoms' entropy are left out. None is given where a barrier is too low for the theory, or from a molecule that the method binds by under 3kT. They haven't been checked against measurements, and aren't rates of growth or etching.", "tables": [{"of": "From the gas over the saddle. It's for a free site and an ideal gas at 1 Torr, and holds while adsorbed molecules mostly desorb again. None is given where they would mostly fill the site.", "rates": [{"celsius": 400, "log10_per_second": {"r²SCAN+rVV10": 3.3, "CCSD(T) on a cluster": 2.6, "HSE06-D3(BJ)": 4.1, "rev-vdW-DF2": 2.3, "RPBE": -1.8, "ωB97M-V": 2.9}, "spread_in_decades": 1.8}, {"celsius": 600, "log10_per_second": {"r²SCAN+rVV10": 3.0, "CCSD(T) on a cluster": 2.4, "HSE06-D3(BJ)": 3.6, "rev-vdW-DF2": 2.2, "RPBE": -0.9, "ωB97M-V": 2.7}, "spread_in_decades": 1.4}, {"celsius": 800, "log10_per_second": {"r²SCAN+rVV10": 2.8, "CCSD(T) on a cluster": 2.4, "HSE06-D3(BJ)": 3.3, "rev-vdW-DF2": 2.2, "RPBE": -0.4, "ωB97M-V": 2.6}, "spread_in_decades": 1.1}, {"celsius": 1000, "log10_per_second": {"r²SCAN+rVV10": 2.7, "CCSD(T) on a cluster": 2.4, "HSE06-D3(BJ)": 3.2, "rev-vdW-DF2": 2.2, "RPBE": 0.1, "ωB97M-V": 2.5}, "spread_in_decades": 1.0}]}, {"of": "From the path's start over the saddle. The molecule can desorb instead, so this doesn't rank gases by how readily they react.", "rates": [{"celsius": 400, "log10_per_second": {"r²SCAN+rVV10": 10.7, "CCSD(T) on a cluster": 9.8, "HSE06-D3(BJ)": 10.4, "rev-vdW-DF2": 10.2, "RPBE": null, "ωB97M-V": 9.5}, "spread_in_decades": 1.2}, {"celsius": 600, "log10_per_second": {"r²SCAN+rVV10": 11.1, "CCSD(T) on a cluster": 10.4, "HSE06-D3(BJ)": 10.8, "rev-vdW-DF2": 10.7, "RPBE": null, "ωB97M-V": 10.1}, "spread_in_decades": 1.0}, {"celsius": 800, "log10_per_second": {"r²SCAN+rVV10": 11.3, "CCSD(T) on a cluster": 10.8, "HSE06-D3(BJ)": 11.1, "rev-vdW-DF2": 11.0, "RPBE": null, "ωB97M-V": 10.5}, "spread_in_decades": 0.8}, {"celsius": 1000, "log10_per_second": {"r²SCAN+rVV10": 11.5, "CCSD(T) on a cluster": 11.0, "HSE06-D3(BJ)": 11.3, "rev-vdW-DF2": 11.2, "RPBE": null, "ωB97M-V": 10.8}, "spread_in_decades": 0.7}]}, {"of": "Backwards from the path's end over the saddle.", "rates": [{"celsius": 400, "log10_per_second": {"r²SCAN+rVV10": -1.9, "CCSD(T) on a cluster": -3.6, "HSE06-D3(BJ)": -2.3, "rev-vdW-DF2": -0.8, "RPBE": 0.1, "ωB97M-V": -3.4}, "spread_in_decades": 2.8}, {"celsius": 600, "log10_per_second": {"r²SCAN+rVV10": 1.5, "CCSD(T) on a cluster": 0.2, "HSE06-D3(BJ)": 1.2, "rev-vdW-DF2": 2.4, "RPBE": 3.1, "ωB97M-V": 0.3}, "spread_in_decades": 2.2}, {"celsius": 800, "log10_per_second": {"r²SCAN+rVV10": 3.6, "CCSD(T) on a cluster": 2.5, "HSE06-D3(BJ)": 3.4, "rev-vdW-DF2": 4.3, "RPBE": 4.9, "ωB97M-V": 2.7}, "spread_in_decades": 1.8}, {"celsius": 1000, "log10_per_second": {"r²SCAN+rVV10": 5.1, "CCSD(T) on a cluster": 4.2, "HSE06-D3(BJ)": 4.9, "rev-vdW-DF2": 5.7, "RPBE": 6.2, "ωB97M-V": 4.3}, "spread_in_decades": 1.5}]}]}, "notes": ["HSE06-D3(BJ)'s values are less sure, since the program warned of the surface before the step (dispersion reference change)."], "states": {"about": "All of these are r²SCAN+rVV10's, unless a key names another method. An atom's number is its place in the cell, and a bonded neighbour is any atom within about 1.3 times the sum of the covalent radii, which at a saddle can be a mere contact. Energies count from the surface before the step, with any arriving gas far away. An imaginary wavenumber is from DFT's curvature along a direction that the optimiser's model gave, so its size is a lower limit. Stiff vibrations are the harmonic ones above 1300 cm⁻¹, of the atoms around the reacting bonds alone. Bader's charges are left out where their basins were doubtful, and on a slab with covalent bonds between like atoms, where their signs can mislead. Löwdin's are on another scale, and are too positive by the electrons that their orbitals miss, as their mean shows. A slab's gap and edges are those of the whole thin slab at its k-points, surface states and underside included, so they aren't the material's own. Those points omit Γ, so they can overstate even the slab's gap, and serve only to compare states. Where a molecule has no bound empty level, its LUMO is a state of its box. The dipole is the whole cell's, and is positive where its positive end is on top.", "in_order": [{"state": "the surface before the step", "is": "a minimum", "bonded_neighbours_Å": {"Si11": "Si23 2.33, Si27 2.33, Ge12 2.40", "Ge12": "Si11 2.40, Si24 2.46, Si28 2.46"}, "loewdin_charges_e": {"Si11": 0.26, "Ge12": -0.19, "mean of all atoms": 0.04}, "gap_eV": {"r²SCAN+rVV10": 1.22, "HSE06-D3(BJ)": 1.63}, "band_edges_from_the_vacuum_eV": {"r²SCAN+rVV10": {"highest_filled": -5.27, "lowest_empty": -4.05}, "HSE06-D3(BJ)": {"highest_filled": -5.46, "lowest_empty": -3.83}}, "dipole_e_Å": 0.15}, {"state": "the arriving gas", "is": "a molecule of Si₂H₆", "lengths_Å": {"Si160–H161": 1.48}, "stiff_vibrations_per_cm": [2209, 2214, 2215, 2216, 2224, 2225], "bonded_neighbours_Å": {"Si160": "H163 1.48, H162 1.48, H161 1.48, Si159 2.34", "H161": "Si160 1.48"}, "loewdin_charges_e": {"Si160": 0.4, "H161": -0.07, "mean of all atoms": 0.05}, "homo_lumo_gap_eV": {"r²SCAN+rVV10": 7.19, "HSE06-D3(BJ)": 7.45}}, {"state": "the path's start", "is": "a minimum", "energy_eV": -0.51, "lengths_Å": {"Si160–Ge12": 3.58, "H161–Si11": 1.77, "Si160–H161": 1.56}, "stiff_vibrations_per_cm": [1778, 2186, 2199, 2243, 2256, 2259], "bonded_neighbours_Å": {"Si11": "H161 1.77, Si27 2.35, Si23 2.35, Ge12 2.46", "Ge12": "Si28 2.46, Si24 2.46, Si11 2.46", "Si160": "H163 1.48, H162 1.49, H161 1.56, Si159 2.34", "H161": "Si160 1.56, Si11 1.77"}, "loewdin_charges_e": {"Si11": 0.25, "Ge12": -0.27, "Si160": 0.49, "H161": -0.06, "mean of all atoms": 0.04}, "gap_eV": {"r²SCAN+rVV10": 1.69, "HSE06-D3(BJ)": 2.11}, "dipole_e_Å": 0.54}, {"state": "the saddle", "is": "a saddle", "energy_eV": -0.28, "lengths_Å": {"Si160–Ge12": 2.83, "H161–Si11": 1.58, "Si160–H161": 1.78}, "angles_deg": {"H161–Si160–Ge12": 82, "Si160–H161–Si11": 113}, "imaginary_wavenumber_per_cm": 132, "stiff_vibrations_per_cm": [1769, 2093, 2177, 2212, 2228, 2242], "bonded_neighbours_Å": {"Si11": "H161 1.58, Si27 2.34, Si23 2.35, Si160 2.80, Ge12 2.46", "Ge12": "Si28 2.43, Si24 2.43, Si11 2.46, Si160 2.83", "Si160": "H163 1.48, H162 1.50, H161 1.78, Si159 2.33, Si11 2.80, Ge12 2.83", "H161": "Si11 1.58, Si160 1.78"}, "loewdin_charges_e": {"Si11": 0.21, "Ge12": -0.26, "Si160": 0.48, "H161": -0.04, "mean of all atoms": 0.04}, "gap_eV": {"r²SCAN+rVV10": 1.77, "HSE06-D3(BJ)": 2.17}, "dipole_e_Å": 0.35}, {"state": "the path's end", "is": "a minimum", "energy_eV": -2.28, "lengths_Å": {"Si160–Ge12": 2.39, "H161–Si11": 1.49, "Si160–H161": 4.11}, "stiff_vibrations_per_cm": [2157, 2178, 2196, 2201, 2210, 2222], "bonded_neighbours_Å": {"Si11": "H161 1.49, Si27 2.35, Si23 2.36, Ge12 2.45", "Ge12": "Si160 2.39, Si28 2.40, Si24 2.40, Si11 2.45", "Si160": "H162 1.49, H163 1.49, Si159 2.34, Ge12 2.39", "H161": "Si11 1.49"}, "loewdin_charges_e": {"Si11": 0.19, "Ge12": -0.1, "Si160": 0.28, "H161": -0.05, "mean of all atoms": 0.04}, "gap_eV": {"r²SCAN+rVV10": 1.98, "HSE06-D3(BJ)": 2.43}, "dipole_e_Å": 0.24}]}, "structures": {"about": "Positions in Å of the reacting groups and the atoms that hold them, with the vacuum along +z. The slab is periodic in its plane, so two bonded atoms may be printed a cell apart. The minima and saddles are r²SCAN+rVV10's.", "the path's start": "Si11 8.66 7.69 14.71; Ge12 11.03 7.69 15.37; Si23 7.80 5.73 13.75; Si24 11.42 5.83 13.81; Si27 7.79 9.64 13.75; Si28 11.42 9.55 13.81; Si159 9.63 6.48 18.56; Si160 8.25 8.10 17.59; H161 7.73 7.56 16.22; H162 6.93 8.27 18.26; H163 8.85 9.42 17.34; H164 8.90 5.94 19.75; H165 9.87 5.38 17.60; H166 10.90 7.10 19.01", "the saddle": "Si11 8.55 7.69 14.77; Ge12 10.96 7.69 15.24; Si23 7.80 5.71 13.75; Si24 11.42 5.78 13.80; Si27 7.79 9.66 13.74; Si28 11.42 9.59 13.79; Si159 10.71 6.70 18.61; Si160 9.25 8.10 17.45; H161 8.01 7.66 16.26; H162 7.95 8.12 18.21; H163 9.60 9.53 17.30; H164 10.31 6.53 20.04; H165 10.69 5.37 17.96; H166 12.06 7.30 18.52", "the path's end": "Si11 8.38 7.69 15.00; Ge12 10.83 7.70 15.05; Si23 7.80 5.77 13.77; Si24 11.43 5.75 13.78; Si27 7.80 9.61 13.77; Si28 11.42 9.63 13.74; Si159 13.13 6.03 17.73; Si160 11.86 7.92 17.19; H161 7.84 7.69 16.39; H162 10.84 8.19 18.24; H163 12.76 9.11 17.12; H164 12.31 5.02 18.42; H165 13.65 5.44 16.47; H166 14.29 6.39 18.60"}, "run_times": ["relaxations with the learned potential PET-MAD and D3(BJ) (158 atoms): 25 s on 8 vCPUs (Intel Xeon).", "r²SCAN+rVV10 relaxation in our DFT code, with the learned potential PET-MAD choosing the steps, 6 runs (158 to 166 atoms): 40 to 113 s each on 16 vCPUs (AMD EPYC).", "r²SCAN+rVV10 single point in our DFT code, with a search for lower electronic states, 9 runs (158 to 166 atoms): 86 to 135 s each on 16 vCPUs (AMD EPYC).", "search for the step's paths with the learned potential PET-MAD and D3(BJ) (166 atoms): 2,855 s on 16 vCPUs (AMD EPYC).", "r²SCAN+rVV10 relaxation of a molecule in our DFT code, with the learned potential PET-MAD choosing the steps (8 atoms): 16 s on 8 vCPUs (AMD EPYC).", "r²SCAN+rVV10 single point of a molecule in our DFT code, with a search for lower electronic states (8 atoms): 25 s on 8 vCPUs (AMD EPYC).", "r²SCAN+rVV10 search for saddles and their ends in our DFT code, with the learned potential PET-MAD choosing the steps (166 atoms): 662 s on 16 vCPUs (AMD EPYC).", "rev-vdW-DF2 single point of a molecule in our DFT code, with a search for lower electronic states (8 atoms): 11 s on 8 vCPUs (AMD EPYC).", "RPBE single point of a molecule in our DFT code, with a search for lower electronic states (8 atoms): 6 s on 8 vCPUs (AMD EPYC).", "HSE06-D3(BJ) single point of a molecule in our DFT code, with a search for lower electronic states (8 atoms): 13 s on 8 vCPUs (AMD EPYC).", "ωB97M-V single point of a molecule in our DFT code, with a search for lower electronic states (8 atoms): 54 s on 8 vCPUs (AMD EPYC).", "rev-vdW-DF2 single point in our DFT code, with a search for lower electronic states (158 atoms): 63 s on 16 vCPUs (AMD EPYC).", "RPBE single point in our DFT code, with a search for lower electronic states (158 atoms): 65 s on 16 vCPUs (AMD EPYC).", "HSE06-D3(BJ) single point in our DFT code, with a search for lower electronic states (158 atoms): 22 s on one H200.", "ωB97M-V single point in our DFT code, with a search for lower electronic states (158 atoms): 79 s on one H200.", "rev-vdW-DF2 single points on 3 structures in our DFT code, with a search for lower electronic states (166 atoms): 219 s on 16 vCPUs (AMD EPYC).", "RPBE single points on 3 structures in our DFT code, with a search for lower electronic states (166 atoms): 154 s on 16 vCPUs (AMD EPYC).", "HSE06-D3(BJ) single points on 3 structures in our DFT code, with a search for lower electronic states (166 atoms): 76 s on one H200.", "ωB97M-V single points on 3 structures in our DFT code, with a search for lower electronic states (166 atoms): 207 s on one H200.", "r²SCAN+rVV10 force constants by finite differences in our DFT code, 4 runs (158 to 166 atoms): 364 to 1,145 s each on 16 vCPUs (AMD EPYC).", "r²SCAN+rVV10 force constants by finite differences in our DFT code (8 atoms): 80 s on 8 vCPUs (AMD EPYC).", "single points of a molecule or a capped cluster in HSE06-D3(BJ), ωB97M-V, r²SCAN+rVV10, in a triple-zeta basis, in our DFT code, 5 runs (8 to 29 atoms): 5 to 36 s each on 8 vCPUs (AMD EPYC).", "CCSD(T) of a molecule or a capped cluster in a triple-zeta basis, with MP2 in a quadruple-zeta one, in our DFT code, 4 runs (21 to 29 atoms): 63 to 251 s each on 32 vCPUs (AMD EPYC).", "CCSD(T) of a molecule or a capped cluster in a triple-zeta basis, with MP2 in a quadruple-zeta one, in our DFT code (8 atoms): 6 s on 8 vCPUs (AMD EPYC)."]}